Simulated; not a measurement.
{"formula": "Ta2RhAu", "space_group": "I4/mmm", "property": "Mössbauer parameters", "of": {"nucleus": "197Au"}, "method": {"name": "r²SCAN", "program": "dft", "known_error": "Those of linear gold(I) were 11 to 38% too small, and those of square-planar gold(III) up to 1.9 mm/s off, most of all where the measured one is near zero."}, "notes": ["Spin–orbit coupling is left out, which can move the gradients at and beside Ta and Au. In our tests it moved some heavy elements' by next to nothing, and Bi's in Bi₂Se₃ by over half.", "The line was fitted to shifts from −1.47 to +2.45 mm/s, so one outside that range may be further off."], "values": {"sites": {"Au": {"isomer_shift_mm_per_s": null, "quadrupole_splitting_mm_per_s": -1.48, "Vzz_1e21_V_per_m2": -14.0, "asymmetry": 0, "Vzz_axis": "along c"}}}, "structure": {"cell": {"a": 3.974, "c": 8.243}, "sites": [["Ta", "4d", 0, 0.5, 0.25], ["Rh", "2a", 0, 0, 0], ["Au", "2b", 0, 0, 0.5]], "relaxed_in": "r²SCAN", "starting_structure": "a calculated one from the Alexandria database"}, "ground_state": {"method": "r²SCAN", "program": "dft", "energy_above_hull_meV_per_atom": 66, "magnetic_order": "none"}, "notes_on_the_results": {"notes": ["The parameters are for atoms at rest. Velocities are for the γ ray of 77.3 keV. The splitting has the sign of eQVzz, for the ground level's tabulated quadrupole moment Q of +547 mb (Stone, IAEA, INDC(NDS)-0833, 2021).", "At Au the isomer shift comes out as +4.23 mm/s.", "By Löwdin's projections in the DFT code, Au's d orbitals hold 9.41 electrons, and dxy + dx²−y² − (dxz + dyz)/2 − dz² is +0.04, with z along the axis of Vzz. These counts move charge from anions to cations, so they compare only between sites with like neighbours, and to about 0.03 electron. A positive imbalance makes Vzz more positive, but uneven p orbitals, which aren't counted, often outweigh it.", "The isomer shift is against a source in Pt, from the density at the nucleus by a straight line that is fitted to the measured shifts of 12 sites. It misses those by nearly a fifth of their range, so the shift isn't given as a value."]}, "run_times": {"this_property": ["r²SCAN single point with electric field gradients (4 atoms, 16,000 k-points): 80 s on 4 vCPUs (Intel Xeon).", "r²SCAN single point with electric field gradients on a coarser k-mesh as a check (4 atoms, 6,615 k-points): 53 s on 4 vCPUs (Intel Xeon).", "r²SCAN single point (4 atoms, 3,200 k-points): 33 s on 4 vCPUs (Intel Xeon).", "Together these used 11 vCPU-minutes."]}}